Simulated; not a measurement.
{"material": "amorphous Ti₀.₉Sc₀.₁O₁.₉₅ on monolayer MoTe₂", "family": "amorphous insulators on monolayer channels", "design": {"channel": "MoTe2", "host": "Ti", "guest": "Sc", "share": 0.1, "nitrogen": 0}, "what": "one cell of amorphous Ti₀.₉Sc₀.₁O₁.₉₅", "formula": "Sc4Ti32O70", "method": "Quenched from the melt with the learned potential PET-MAD, which also gave the vibrations, and relaxed with its cell in r²SCAN (our DFT code). The gap with vibrations is from one snapshot, so its difference from the gap at rest is noisy. A gap is at Γ. It passes over one filled level for every 20 anions, and up to as many empty ones that are spread over fewer than ten atoms. The number of empty levels that are passed over is 1 in r²SCAN, 1 in HSE06, and in dielectric-dependent PBE0 1 at rest and 2 in the snapshot. So those four gaps may not all end on the same level. With 1 empty level passed over in each, and the same filled ones, the gaps would be 3.41, 4.62, 5.16 and 4.94 eV. Our DFT code is version 0.2.0, and VASP is version 6.6.1, in our patched build r10. PET-MAD gives forces in two ways, as the gradient of its energy and by a quicker direct prediction, which needn't agree with it. This cell was quenched with the gradient, and the glasses in the method's own check against measurements with the direct forces. The optical permittivity is from r²SCAN in VASP.", "check_against_measurements": {"summary": "This method failed its check, against 20 barriers for holes by photoemission on MoS₂ and WS₂ of one or more layers. A change of insulator was 1.31 eV off (root mean square), where 0.5 was allowed and predicting no change gives 1.28. The values were 1.0 eV off, and the worst, one each of TiO₂ and ZnO, 2.5 eV. Three changes of channel on silica were 0.95 eV off, against 0.57. Six conduction edges by internal photoemission were from 0.4 eV too low to 1.4 eV too high. These figures are from before hydrogen was tethered to the anions in the melt. The channel's gap, which the barrier for electrons subtracts, is unchecked, as are the density, the permittivity and the bonds.", "properties": {}}, "caveats": ["By our own rule, a cell is partly crystallised if its cations' strongest Bragg peak is over half a perfect crystal's. Glassy ones have 0.15 to 0.4 of it, and some lie between.", "The hybrid's gaps of these glasses can miss those of real films by about 2 eV either way. Silica's is 9.9 eV against a measured 8.9 (Afanas'ev and Stesmans, 2000)."], "quench_ps": 14.7, "partly_crystallised": false, "density_g_cm3": 3.272, "optical_permittivity_zz": 4.412, "gap_ev": {"r2scan": 3.409, "hse06": 4.621, "dielectric_dependent_pbe0": 5.164, "dielectric_dependent_pbe0_with_vibrations": 5.014}, "cations": {"Sc": {"anions_around": 6.0, "median_bond_angstrom": 2.165}, "Ti": {"anions_around": 5.188, "median_bond_angstrom": 1.895}}, "largest_force_left_ev_angstrom": 0.038, "structure_from_learned_potential": {"lattice_angstrom": [[11.31, 0.0, 0.0], [0.0, 11.31, 0.0], [0.0, 0.0, 11.31]], "sites_fractional": [["O", 0.071, 0.6488, 0.3068], ["O", 0.452, 0.2882, 0.1396], ["O", 0.1123, 0.6858, 0.0749], ["O", 0.415, 0.0991, 0.7393], ["O", 0.1985, 0.4802, 0.5446], ["O", 0.994, 0.4906, 0.6378], ["Ti", 0.7814, 0.4414, 0.4445], ["Ti", 0.5718, 0.5703, 0.3814], ["Ti", 0.8038, 0.7305, 0.9087], ["O", 0.5682, 0.4872, 0.7594], ["Ti", 0.9444, 0.1683, 0.343], ["O", 0.8815, 0.0428, 0.2727], ["O", 0.1098, 0.1303, 0.0869], ["Ti", 0.3078, 0.7241, 0.101], ["Ti", 0.1303, 0.9694, 0.0891], ["O", 0.0313, 0.9268, 0.9762], ["Ti", 0.4616, 0.1207, 0.1599], ["O", 0.106, 0.1388, 0.3439], ["O", 0.2556, 0.4468, 0.8276], ["O", 0.2879, 0.7552, 0.2586], ["Ti", 0.8009, 0.2112, 0.5731], ["Ti", 0.0537, 0.9202, 0.816], ["Ti", 0.5914, 0.3443, 0.239], ["O", 0.7239, 0.868, 0.6283], ["O", 0.766, 0.3737, 0.6134], ["O", 0.9656, 0.9526, 0.6672], ["Ti", 0.0265, 0.1214, 0.6584], ["O", 0.9109, 0.5121, 0.4076], ["O", 0.3059, 0.5508, 0.1214], ["O", 0.01, 0.4822, 0.0857], ["Sc", 0.2886, 0.1829, 0.6588], ["O", 0.1257, 0.2805, 0.688], ["O", 0.8316, 0.5757, 0.7964], ["O", 0.1012, 0.0744, 0.7935], ["Ti", 0.2404, 0.0853, 0.4031], ["O", 0.0382, 0.502, 0.8575], ["Ti", 0.0545, 0.2802, 0.0988], ["O", 0.5174, 0.8011, 0.5976], ["O", 0.2918, 0.3621, 0.3337], ["Sc", 0.4416, 0.9059, 0.9775], ["O", 0.2463, 0.9312, 0.4116], ["O", 0.4881, 0.4754, 0.2443], ["O", 0.3472, 0.0873, 0.2555], ["Ti", 0.411, 0.434, 0.7674], ["Ti", 0.4886, 0.1538, 0.8668], ["Ti", 0.769, 0.2489, 0.9968], ["Sc", 0.1748, 0.519, 0.9937], ["O", 0.2708, 0.8932, 0.0491], ["O", 0.3709, 0.6077, 0.696], ["O", 0.2057, 0.3556, 0.0862], ["Ti", 0.9096, 0.8837, 0.3014], ["O", 0.6958, 0.3221, 0.1165], ["Ti", 0.2907, 0.7267, 0.7923], ["Ti", 0.9933, 0.6402, 0.1629], ["O", 0.4085, 0.0956, 0.9945], ["O", 0.2763, 0.6625, 0.9308], ["O", 0.5815, 0.7264, 0.369], ["O", 0.8877, 0.7634, 0.2015], ["O", 0.5372, 0.3276, 0.4203], ["O", 0.4273, 0.8149, 0.8164], ["O", 0.2024, 0.7096, 0.4878], ["O", 0.5454, 0.9795, 0.4295], ["Ti", 0.337, 0.4049, 0.183], ["Ti", 0.9042, 0.4742, 0.9466], ["O", 0.1467, 0.6407, 0.7114], ["O", 0.9332, 0.3038, 0.9838], ["O", 0.6506, 0.1675, 0.9122], ["O", 0.9432, 0.7706, 0.8247], ["O", 0.0019, 0.8539, 0.4339], ["O", 0.5809, 0.1695, 0.2781], ["Ti", 0.3017, 0.6035, 0.5504], ["Ti", 0.1331, 0.436, 0.7042], ["O", 0.5855, 0.9645, 0.8609], ["O", 0.3771, 0.1776, 0.4837], ["O", 0.6629, 0.7273, 0.8241], ["O", 0.7846, 0.8673, 0.4188], ["O", 0.4206, 0.5345, 0.4616], ["O", 0.4474, 0.3093, 0.8603], ["Ti", 0.5847, 0.8375, 0.7438], ["O", 0.7724, 0.8657, 0.9836], ["O", 0.8869, 0.1906, 0.7092], ["Ti", 0.6184, 0.8442, 0.4793], ["O", 0.7634, 0.3854, 0.8804], ["Ti", 0.7216, 0.4631, 0.7447], ["O", 0.9717, 0.2851, 0.2302], ["O", 0.5713, 0.9931, 0.101], ["O", 0.081, 0.8992, 0.2285], ["O", 0.3731, 0.3516, 0.6324], ["O", 0.6683, 0.5517, 0.5068], ["Ti", 0.3897, 0.362, 0.4608], ["Ti", 0.8821, 0.8561, 0.5604], ["Ti", 0.9872, 0.6353, 0.7327], ["Ti", 0.1689, 0.8047, 0.3468], ["O", 0.931, 0.1207, 0.508], ["Sc", 0.0441, 0.5931, 0.4797], ["O", 0.1729, 0.0993, 0.5613], ["O", 0.8174, 0.278, 0.4149], ["O", 0.8093, 0.1033, 0.0481], ["O", 0.8479, 0.6151, 0.0192], ["O", 0.1894, 0.8534, 0.7814], ["O", 0.4543, 0.7584, 0.0692], ["Ti", 0.5427, 0.1372, 0.4394], ["O", 0.9329, 0.7036, 0.5904], ["Ti", 0.692, 0.0058, 0.9944], ["O", 0.653, 0.1478, 0.5558], ["O", 0.6918, 0.4662, 0.3058]]}, "structure_after_r2scan": {"lattice_angstrom": [[10.961, 0.188, 0.228], [0.188, 11.568, -0.15], [0.228, -0.15, 11.344]], "sites_fractional": [["O", 0.0475, 0.6576, 0.3098], ["O", 0.4562, 0.2895, 0.1401], ["O", 0.1108, 0.6851, 0.078], ["O", 0.412, 0.0927, 0.7407], ["O", 0.2062, 0.4697, 0.5446], ["O", 0.9945, 0.4891, 0.6387], ["Ti", 0.7777, 0.4315, 0.4431], ["Ti", 0.569, 0.5712, 0.3834], ["Ti", 0.7964, 0.7332, 0.9039], ["O", 0.5694, 0.4886, 0.7726], ["Ti", 0.9409, 0.167, 0.3424], ["O", 0.8742, 0.044, 0.275], ["O", 0.1203, 0.1213, 0.083], ["Ti", 0.3159, 0.7165, 0.097], ["Ti", 0.1293, 0.9623, 0.0895], ["O", 0.033, 0.9177, 0.9769], ["Ti", 0.4675, 0.1253, 0.1597], ["O", 0.1076, 0.1275, 0.344], ["O", 0.2578, 0.4492, 0.8286], ["O", 0.2847, 0.7425, 0.2549], ["Ti", 0.7929, 0.2116, 0.5765], ["Ti", 0.0473, 0.9167, 0.8153], ["Ti", 0.5954, 0.3443, 0.241], ["O", 0.7185, 0.874, 0.6283], ["O", 0.7643, 0.3733, 0.613], ["O", 0.959, 0.9524, 0.667], ["Ti", 0.0187, 0.113, 0.6632], ["O", 0.9202, 0.4819, 0.4082], ["O", 0.3131, 0.5467, 0.1114], ["O", 0.0008, 0.4935, 0.09], ["Sc", 0.2933, 0.1827, 0.6561], ["O", 0.1263, 0.2789, 0.6965], ["O", 0.8257, 0.5825, 0.7908], ["O", 0.0872, 0.0694, 0.7988], ["Ti", 0.2428, 0.0773, 0.4069], ["O", 0.0371, 0.5083, 0.8584], ["Ti", 0.064, 0.2696, 0.0967], ["O", 0.5044, 0.8234, 0.602], ["O", 0.2847, 0.3698, 0.3326], ["Sc", 0.4519, 0.9046, 0.991], ["O", 0.2522, 0.924, 0.4087], ["O", 0.4872, 0.4756, 0.2468], ["O", 0.3548, 0.0867, 0.2597], ["Ti", 0.4177, 0.421, 0.7734], ["Ti", 0.4892, 0.1405, 0.867], ["Ti", 0.7805, 0.2505, 0.9892], ["Sc", 0.1753, 0.5214, 0.9944], ["O", 0.2757, 0.8858, 0.0523], ["O", 0.3843, 0.6229, 0.6938], ["O", 0.2051, 0.3581, 0.0869], ["Ti", 0.9067, 0.8892, 0.2996], ["O", 0.7066, 0.3212, 0.1151], ["Ti", 0.3021, 0.7319, 0.7958], ["Ti", 0.9813, 0.6499, 0.1618], ["O", 0.407, 0.0943, 0.9995], ["O", 0.2792, 0.6622, 0.9296], ["O", 0.5764, 0.7253, 0.3784], ["O", 0.8742, 0.7794, 0.1937], ["O", 0.5336, 0.3302, 0.4187], ["O", 0.4253, 0.829, 0.8288], ["O", 0.1959, 0.699, 0.4805], ["O", 0.5466, 0.9863, 0.4241], ["Ti", 0.3384, 0.4072, 0.1831], ["Ti", 0.9044, 0.4798, 0.9549], ["O", 0.1553, 0.6317, 0.703], ["O", 0.9468, 0.3087, 0.9849], ["O", 0.6539, 0.1707, 0.9168], ["O", 0.9408, 0.7688, 0.8169], ["O", 0.0031, 0.8673, 0.4358], ["O", 0.5881, 0.1733, 0.2739], ["Ti", 0.2896, 0.6056, 0.5662], ["Ti", 0.1353, 0.4309, 0.7065], ["O", 0.587, 0.977, 0.8611], ["O", 0.3724, 0.18, 0.4808], ["O", 0.6556, 0.74, 0.8215], ["O", 0.7832, 0.8625, 0.4217], ["O", 0.4163, 0.5352, 0.4667], ["O", 0.4496, 0.2979, 0.8571], ["Ti", 0.5834, 0.8529, 0.7416], ["O", 0.7761, 0.8739, 0.973], ["O", 0.8722, 0.1875, 0.7144], ["Ti", 0.6101, 0.8503, 0.4787], ["O", 0.7734, 0.39, 0.8825], ["Ti", 0.7275, 0.4634, 0.7493], ["O", 0.9759, 0.2773, 0.2305], ["O", 0.5813, 0.9988, 0.1023], ["O", 0.0803, 0.8954, 0.2295], ["O", 0.3778, 0.3485, 0.6347], ["O", 0.6652, 0.5489, 0.5059], ["Ti", 0.3786, 0.3731, 0.4623], ["Ti", 0.8847, 0.8527, 0.5582], ["Ti", 0.9868, 0.634, 0.7237], ["Ti", 0.1679, 0.8036, 0.352], ["O", 0.9317, 0.1279, 0.5095], ["Sc", 0.0449, 0.5777, 0.4679], ["O", 0.173, 0.0948, 0.5663], ["O", 0.8029, 0.2693, 0.4117], ["O", 0.8272, 0.1069, 0.0355], ["O", 0.8378, 0.6234, 0.0155], ["O", 0.1849, 0.847, 0.7682], ["O", 0.4667, 0.7541, 0.069], ["Ti", 0.542, 0.1422, 0.4336], ["O", 0.9393, 0.7, 0.5806], ["Ti", 0.7032, 0.0164, 0.9901], ["O", 0.6424, 0.1527, 0.5582], ["O", 0.6955, 0.4641, 0.304]]}, "run_times": ["r²SCAN and HSE06 on the channel in our DFT code, 2 runs (3 to 12 atoms): 17 to 235 s each on 16 vCPUs (AMD EPYC, Intel Xeon).", "melt and quench of the film with PET-MAD, 16 runs (142 atoms): 2,357 to 2,629 s each on 4 vCPUs (AMD EPYC).", "relaxation of the sheet on the film with PET-MAD and D3, 16 runs (178 atoms): 310 to 706 s each on 4 vCPUs (AMD EPYC, Intel Xeon).", "r²SCAN+rVV10 relaxation of the stack in our DFT code, 16 runs (178 atoms): 113 to 426 s each on 16 vCPUs (AMD EPYC, Intel Xeon).", "melt, quench and vibrations of the glass with PET-MAD, on its energy's gradient, 6 runs (106 atoms): 3,785 to 3,989 s each on 4 vCPUs (AMD EPYC).", "r²SCAN relaxation of the glass in our DFT code, 6 runs (106 atoms): 157 to 917 s each on 16 vCPUs (AMD EPYC, Intel Xeon).", "levels of the glass in our DFT code, once with HSE06 and twice with dielectric-dependent PBE0, 6 runs (106 atoms): 268 to 999 s each on 16 vCPUs (AMD EPYC, Intel Xeon)."]}